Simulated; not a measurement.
{"formula": "Ca2Fe2O5", "space_group": "Fmmm", "property": "altermagnetism and spin splitting", "method": {"name": "r²SCAN+U (U = 2.5 eV on Fe)", "program": "dft", "known_error": "Its classing of a given order agreed with a second analysis for all 137 antiferromagnets in our tests, so it is as sure as the calculated order and structure."}, "notes": ["The remaining notes are on the crystal's structure and ground state.", "In our tests on oxides, the gap in r²SCAN with a U missed measured ones by 0.5 eV on average, and was about as often too wide as too narrow.", "r²SCAN+U can choose the wrong magnetic order, or give one to a crystal that really has none."], "values": {"is_altermagnet": false, "largest_spin_moment_within_a_sphere_μB": 3.88, "best_other_order_less_best_altermagnet_meV_per_magnetic_atom": -38}, "measured": ["Measured on Ca2Fe2O5 (Pnma): ordered moment 4.5 μB (for Fe, 4.2 K)."], "structure": {"cell": {"a": 7.761, "b": 7.921, "c": 14.671}, "sites": [["Ca", "16m", 0, 0.2218, 0.1441], ["Fe", "8d", 0.25, 0, 0.25], ["Fe", "8g", 0.3177, 0, 0], ["O", "8f", 0.25, 0.25, 0.25], ["O", "8h", 0, 0.3304, 0], ["O", "8i", 0, 0, 0.2704], ["O", "16n", 0.2011, 0, 0.1093]], "relaxed_in": "r²SCAN+U (U = 2.5 eV on Fe)", "starting_structure": "a calculated one from the Materials Project"}, "ground_state": {"method": "r²SCAN+U", "program": "dft", "energy_above_hull_meV_per_atom": 18, "magnetic_order": "antiferromagnetic"}, "notes_on_the_results": {"notes": ["In the calculated order, spins are opposed in all of the Fe2–Fe2 pairs at 2.83 Å and in all of the Fe1–Fe2 pairs at 3.71 Å. An element's sites are numbered as they come in the structure. The real crystal's pattern can be another.", "It isn't an altermagnet, since a translation takes one spin's atoms to the other's, which makes the two spins' bands the same at every k-point. Of the orders that were searched, the best altermagnet lies 38 meV per Fe higher. That compares the best order of each sort on the structure and k-points of the search's rougher runs, and so leaves out what each gains by relaxing.", "The remaining notes are on the crystal's structure and ground state.", "The crystal's relaxation began in space group C2/m with 18 atoms in the primitive cell, and ended within 0.03 Å of the higher symmetry of space group Fmmm.", "The crystal lies 18 meV per atom above another structure of this formula, a measured one (COD 7229416) in space group Pnma."]}}